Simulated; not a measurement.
{"formula": "Sc2WO6", "space_group": "P4_2/mnm", "property": "point defect", "of": {"defect": "Mg on Sc's site"}, "method": {"name": "HSE06 supercell at one k-point, with the atoms held where r²SCAN left them after a search in PBEsol, and corrected for its size", "program": "VASP 6.6.1, with our DFT code for the band gap and the permittivities, and pydefect 0.10.1 for the correction", "known_error": "Only two deep acceptors' levels were checked, which were 0.06 and 0.13 eV deeper than measured; it binds localised holes less deeply than our study in r²SCAN, by up to 2 eV in the widest gaps."}, "notes": ["Charges from +1 to −1 were calculated, in a supercell of 72 atoms whose images lie 9.5 Å apart. There, at one mean-value k-point, away from Γ, VASP relaxed nine defect structures with PBEsol, and then, with r²SCAN, the best at each charge that the defect held. A relaxation stops, often at its first step in the second functional, once it is predicted to gain under 4 meV more in the first or 8 meV in the second, and that gain is counted. One that runs out of steps may have up to 50 meV left. The size correction (after Kumagai and Oba) uses a static permittivity of 34.", "Only the nearest neighbours are listed, so longer bonds may be left out.", "In such a compound of W, HSE06's gap may be too wide as well as too narrow, and the levels' depths err with it.", "The remaining notes are on the crystal's structure and ground state.", "The gap in r²SCAN is typically 20 to 30% too narrow, by our tests.", "With spin–orbit coupling a gap in r²SCAN is usually too narrow, so it needn't be nearer the real one than the gap without."], "structure": {"cell": {"a": 4.755, "c": 9.333}, "sites": [["Sc", "4e", 0, 0, 0.3336], ["W", "2a", 0, 0, 0], ["O", "4f", 0.2875, 0.2875, 0], ["O", "8j", 0.3102, 0.3102, 0.347]], "relaxed_in": "r²SCAN", "starting_structure": "a calculated one from the Alexandria database"}, "values": {"host_band_gap_eV": 3.93, "stable_charges": [0, -1], "further_charges_may_be_stable": true, "transition_levels": [{"charges": "0/-1", "above_valence_band_eV": 0.58, "below_conduction_band_eV": 3.35}]}, "ground_state": {"method": "r²SCAN", "program": "our DFT code", "energy_above_hull_meV_per_atom": 9, "magnetic_order": "none"}, "notes_on_the_results": {"notes": ["VASP then ran HSE06 on two of the defect's structures and on the perfect cell, with the atoms held. Those are the states that were stable in r²SCAN or might become so, and the hybrid hasn't tested any other charge. The valence-band top is the perfect cell's highest level, moved by r²SCAN's step from its k-point to the true top, and the gap of 3.9 eV is HSE06's by our DFT code. These values leave out spin–orbit coupling, which narrows the ground state's gap by 0.10 eV.", "As the Fermi level rises through the gap, the defect's charge goes from 0 to −1. (0/−1) lies 0.58 eV above the valence-band top and 3.35 eV below the conduction-band bottom. No positive state was found to be stable in the gap (but no starting structure put a second hole into the first one's distortion).", "Counting from the valence-band top, the study from r²SCAN's energies, in the same gap, has (0/−1) at 0.65 eV. That study's energy at a charge of 0 isn't plain r²SCAN's, whose self-interaction tends to spread a carrier. The trapped hole's energy is taken from its orbital, as calculated in the same structure without that carrier.", "At a charge of −1, it has 6 O at 2.06 to 2.12 Å, where Sc had 6 O at 2.10 Å. At a charge of 0, with one unpaired electron and 77% of the atoms' spin on one O, it has 6 O at 2.06 to 2.12 Å, where Sc had 6 O at 2.10 Å.", "With self-interaction taken out, the study in r²SCAN traps a hole 0.65 eV from the valence-band top, at a charge of 0. Methods can differ by half an eV or more on such a carrier, even on one structure.", "The remaining notes are on the crystal's structure and ground state.", "The crystal lies 9 meV per atom above another structure of this formula, one built by analogy with a form of Sc₂TeO₆, in space group P321."]}, "run_times": {"this_property": ["Our DFT code, r²SCAN single point (18 atoms, 75 k-points): 6 s on 4 vCPUs (AMD EPYC).", "Our DFT code, HSE06 single point with band energies (18 atoms, 75 k-points, bands at 3 k-points): 92 s on 16 vCPUs (AMD EPYC).", "Our DFT code, r²SCAN single point with band energies (18 atoms, 108 k-points, bands at 4 k-points): 9 s on 4 vCPUs (AMD EPYC).", "Our DFT code, r²SCAN DFPT Γ-point phonons, permittivity and Born charges with their ground state (18 atoms, 64 k-points, further k-points of its own for the field's response): 36 s on 16 vCPUs (AMD EPYC).", "pydefect, finite-size charge corrections, 14 runs: 2 to 4 s each on 4 vCPUs (AMD EPYC), summing to 40 s.", "Its runs, timed or not, include those on the perfect crystal, and the semilocal search for the defect's structures."]}}